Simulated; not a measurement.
{"formula": "Cs2Ti5O11", "space_group": "C2/m", "property": "refractive index and optical absorption", "method": {"name": "r²SCAN by independent particles, moved to HSE06's gap, without excitons, local fields, phonons or spin–orbit coupling", "program": "dft", "known_error": "In our tests on 54 crystals with direct gaps over 1.2 eV, it missed the refractive index measured below the gap by 3% on average, while Abbe numbers were about a quarter too high, and absorption near the edge was often only half the measured."}, "notes": ["The onsets share the error of HSE06's gap. In our tests on 35 oxides of early transition metals to which it gave over 4 eV, HSE06's gap was always wider than the measured one, mostly an edge of absorption, by 1.0 eV on average.", "Coordinates of k are in the reciprocal axes of the conventional cell.", "The remaining notes are on the crystal's structure and ground state.", "In a wide-gap oxide of Ti, V, Nb, Ta, Mo or W, the gap in r²SCAN is typically 0 to 15% below the measured edge of absorption, by our tests."], "values": {"refractive_index_at_long_wavelengths": 1.97, "electronic_permittivity": 3.87, "refractive_index_at_589_nm": 2.02, "refractive_index_at_589_nm_by_polarisation": {"at 43° from a": 1.97, "along b": 1.98, "at 14° from c": 2.1}, "birefringence_at_long_wavelengths": 0.114, "birefringence_at_589_nm": 0.126, "abbe_number": 27, "onset_of_direct_absorption_at_1_per_μm_eV": 4.7, "onset_above_band_gap_eV": 0.05, "onset_of_direct_absorption_at_10_per_μm_eV": 5.18, "direct_absorption_at_589_nm_per_μm": 0, "efficiency_of_an_ideal_solar_cell_0.5_μm_thick_by_direct_absorption_percent": 0.0}, "structure": {"cell": {"a": 22.633, "b": 3.804, "c": 14.943, "beta": 118.55}, "sites": [["Cs", "4i", 0.0223, 0, 0.3344], ["Cs", "4i", 0.0915, 0, 0.0265], ["Ti", "4i", 0.2478, 0, 0.8637], ["Ti", "4i", 0.2805, 0, 0.6839], ["Ti", "4i", 0.3086, 0, 0.506], ["Ti", "4i", 0.3388, 0, 0.3298], ["Ti", "4i", 0.3655, 0, 0.1443], ["O", "4i", 0.1595, 0, 0.8598], ["O", "4i", 0.1888, 0, 0.6893], ["O", "4i", 0.2167, 0, 0.5168], ["O", "4i", 0.2448, 0, 0.346], ["O", "4i", 0.2717, 0, 0.1709], ["O", "4i", 0.3074, 0, 0.9927], ["O", "4i", 0.3188, 0, 0.8184], ["O", "4i", 0.3486, 0, 0.6458], ["O", "4i", 0.3768, 0, 0.4744], ["O", "4i", 0.4044, 0, 0.2992], ["O", "4i", 0.4415, 0, 0.1464]], "relaxed_in": "r²SCAN", "starting_structure": "a calculated one from the Materials Cloud three-dimensional crystals database, as copied in the data set Massive Atomic Diversity"}, "ground_state": {"method": "r²SCAN", "program": "dft", "energy_above_hull_meV_per_atom": 0, "magnetic_order": "none"}, "notes_on_the_results": {"notes": ["Every transition is moved up by 1.22 eV, which makes the least direct gap 4.70 eV, as in HSE06. The band gap in HSE06 is 4.65 eV, and without phonons nothing is absorbed between the two.", "The transition across r²SCAN's least direct gap, at the zone-boundary point k = (1, 0, −0.5), is weak: its Kane energy 2|p|²/m is 0.20 eV, as a mean over polarisations. The first transition at that point whose mean Kane energy is 1 eV or more lies 1.35 eV higher.", "Some polarisation reaches 1 per μm at 4.70 eV, and at 5.06 eV all of them do, a spread of 0.37 eV. The first polarisation lies along b and the last along c, 90° apart.", "Up to 12 eV, the mean ε₂, smoothed by 0.1 eV, has peaks of 4.9 at 6.0 eV, 5.8 at 6.7 eV and 4.8 at 9.5 eV."]}, "run_times": {"this_property": ["HSE06 single point with band energies (36 atoms, 12 k-points, bands at 7 k-points): 50 s on 16 vCPUs (AMD EPYC).", "r²SCAN single point with independent-particle optics (36 atoms, 40 k-points, 20-point k-mesh for the optics, 310 bands, k·p interpolation between the k-points): 78 s on 16 vCPUs (AMD EPYC).", "r²SCAN single point with independent-particle optics (36 atoms, 40 k-points, 1 k-point for the optics, 109 empty bands): 29 s on 16 vCPUs (AMD EPYC).", "Together these used 42 vCPU-minutes."]}}